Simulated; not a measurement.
{"formula": "La5ScAg6", "space_group": "Immm", "property": "Bader charges", "method": {"name": "r²SCAN, with Bader's analysis of the density", "program": "our DFT code", "known_error": "In our tests on over 100 crystals, our DFT code's and VASP's mean charges of an element differed by 0.01 e in the median, and by about 0.3 e at most, in perchlorates, where our DFT code's match a calculation with all the electrons."}, "notes": ["Sites are numbered by element in the order of the structure's list, and are given only where an element's atoms differ by 0.05 e or more.", "A Bader charge is not an oxidation state: in a salt it's usually smaller, and in an alloy it also counts how the atoms share the space.", "Our own script averages the atoms' charges, and gives any maximum of the density on a bond between two like atoms of a non-metal or metalloid to those atoms.", "Electrons between the atoms, as in an electride, count as an atom's unless the density has a maximum there."], "structure": {"cell": {"a": 5.229, "b": 7.599, "c": 15.857}, "sites": [["La", "2a", 0, 0, 0], ["La", "4i", 0, 0, 0.3256], ["La", "4j", 0.5, 0, 0.1639], ["Sc", "2d", 0.5, 0, 0.5], ["Ag", "4h", 0, 0.2106, 0.5], ["Ag", "8l", 0, 0.2739, 0.1517]], "relaxed_in": "r²SCAN", "starting_structure": "a calculated one from the Alexandria database"}, "values": {"mean_charges_e": {"La": 1.28, "Sc": 1.53, "Ag": -1.32}, "charges_of_unlike_sites_e": {"La1": 1.29, "La2": 1.32, "La3": 1.24, "Ag1": -1.25, "Ag2": -1.36}, "mean_basin_volumes_Å3": {"La": 24.8, "Sc": 13.1, "Ag": 29.7}}, "ground_state": {"method": "r²SCAN", "program": "our DFT code", "energy_above_hull_meV_per_atom": 28, "magnetic_order": "none"}, "run_times": {"this_property": ["Our DFT code, r²SCAN single point with Bader charges (12 atoms, 320 k-points): 18 s on 16 vCPUs (AMD EPYC)."]}}